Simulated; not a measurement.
{"formula": "LaAgW2O8", "space_group": "P-1", "property": "band gap", "method": {"name": "HSE06, without phonons or spin–orbit coupling, but for the values that name the coupling", "program": "dft", "known_error": "In our tests on 25 oxides of early transition metals to which it gave 2 to 4 eV, HSE06 missed the measured gap, mostly an edge of absorption, by 0.4 eV on average, and was usually too wide."}, "notes": ["HSE06's band edges were sought on its k-mesh, at points where the ground state's bands lie at or near their edges, and where its own levels pointed to a narrower gap. So a place that symmetry doesn't fix is usually taken from those bands, and is only rough.", "The change that spin–orbit coupling makes to the gap is from HSE06 made self-consistent with it.", "Coordinates of k are in the reciprocal axes of the conventional cell."], "structure": {"cell": {"a": 5.18, "b": 5.892, "c": 6.502, "alpha": 64.84, "beta": 68.47, "gamma": 87.22}, "sites": [["Ag", "1a", 0, 0, 0], ["La", "1e", 0.5, 0.5, 0], ["W", "2i", 0.2646, 0.8291, 0.4765], ["O", "2i", 0.1253, 0.1806, 0.3197], ["O", "2i", 0.2452, 0.7314, 0.2601], ["O", "2i", 0.2888, 0.5386, 0.7112], ["O", "2i", 0.38, -0.0207, 0.7091]], "relaxed_in": "r²SCAN", "starting_structure": "a calculated one from the Alexandria database"}, "values": {"band_gap_eV": 3.13, "gap_type": "indirect", "valence_top_at": "zone-boundary point k = (0.5, 0, 0)", "conduction_bottom_at": "near k = (−0.16, 0.55, 0.35)", "least_direct_gap_eV": 3.47, "least_direct_gap_at": "near k = (−0.22, 0.48, 0.31)", "band_gap_with_spin_orbit_eV": 3.1, "least_direct_gap_with_spin_orbit_eV": 3.43}, "ground_state": {"method": "r²SCAN", "program": "dft", "energy_above_hull_meV_per_atom": 33, "band_gap_eV": 2.08, "band_gap_with_spin_orbit_eV": 2.05, "magnetic_order": "none"}, "notes_on_the_results": {"notes": ["The remaining notes are on the crystal's structure and ground state.", "The crystal lies 33 meV per atom above another structure of this formula, one built by analogy with a form of GdAgW₂O₈, in space group C2/m."]}, "run_times": {"this_property": ["HSE06 single point with band energies, 2 runs (12 atoms, bands at 2 k-points): 10 s (36 k-points) and 17 s (64 k-points) on 16 vCPUs (AMD EPYC).", "HSE06+SOC single point with band energies (12 atoms, 36 k-points, bands at 2 k-points): 69 s on 16 vCPUs (AMD EPYC).", "Together these used 26 vCPU-minutes."]}}